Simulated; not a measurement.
{"formula": "Pt7Ag6", "space_group": "R-3m", "property": "orbital make-up of the electronic states", "method": {"name": "r²SCAN, with Löwdin's projections of the states", "program": "our DFT code", "known_error": "In our tests on 61 crystals, our DFT code and VASP agreed within 0.05 eV on a centre and 1 point on a share nine times in ten, but another choice of orbitals often changes a share by 10 to 60% of itself, and typically moves a centre by 0.1 eV, or by 0.3 for an early metal's d and 0.7 for a metal's p."}, "notes": ["Our DFT code projects the states on free atoms' orbitals, made orthogonal by Löwdin's method, and our own script averages over energy, so counts and shares are approximate.", "A shell's centre is the mean energy of the middle 80% of its filled states, over all its element's atoms, and its marks are the means around their 10% and 90% points. Its count includes its share of the bonds, so a formally empty shell has one too.", "Energies are from the Fermi level, and states are counted down to −12 eV. A shell may have gaps between its marks, so its centre is a mean and needn't be a level. Weight in a distant band can pull a mark far out, and the centre too.", "Densities of states are of both spins, and are converged to about 5%, except beside narrow peaks and in dips. Those at the Fermi level are averaged over about 0.1 eV, so beside a steep edge they take in its tail.", "The rest of the states lies in shells that aren't named, such as most elements' outer s, or in no orbital, as between the atoms. Most metals' empty p shells aren't projected on, so their neighbours' counts and shares take in part of that weight.", "These states are calculated without spin–orbit coupling, which would split Pt 5d."], "values": {"filled_shells": {"Pt 5d": {"electrons_per_atom": 9.0, "centre_eV": -3.12, "lower_mark_eV": -5.7, "upper_mark_eV": -0.9}, "Ag 4d": {"electrons_per_atom": 9.9, "centre_eV": -4.22, "lower_mark_eV": -5.5, "upper_mark_eV": -2.4}}, "states_at_the_fermi_level_per_eV_per_atom": 0.47, "mean_states_per_eV_per_atom_in_ranges_from_the_fermi_level": {"−1.5 to 0 eV": 1.02, "−0.3 to 0 eV": 0.42, "0 to 0.3 eV": 0.59, "0 to 1.5 eV": 0.39}, "shares_at_the_fermi_level_percent": {"Pt 5d": 71, "Ag 4d": 5, "the rest": 24}, "states_at_the_fermi_level_per_eV_per_atom_of_its_element": {"Pt 5d": 0.62, "Ag 4d": 0.05}}, "structure": {"cell": {"a": 5.299, "c": 27.368}, "sites": [["Pt", "3a", 0, 0, 0], ["Pt", "18h", 0.1649, 0.8351, 0.7448], ["Ag", "6c", 0, 0, 0.1666], ["Ag", "6c", 0, 0, 0.3474], ["Ag", "6c", 0, 0, 0.45]], "relaxed_in": "r²SCAN", "starting_structure": "a calculated one from the Alexandria database"}, "ground_state": {"method": "r²SCAN", "program": "our DFT code", "energy_above_hull_meV_per_atom": 66, "magnetic_order": "none"}, "notes_on_the_results": {"notes": ["Within 1.5 eV of the Fermi level the density of states, per eV and atom and averaged over about 0.1 eV, is highest (2.05) at −1.40 eV. It stays above half of that from −2.33 to −0.78 eV, which reaches beyond those 1.5 eV. Within 1.5 eV of the Fermi level it is lowest (0.28) at +0.85 eV."]}, "run_times": {"this_property": ["Our DFT code, r²SCAN single point with density of states (13 atoms, 8×8×8 k-mesh, 15×15×15 k-mesh for the density of states): 1.9 min on 16 vCPUs (Intel Xeon)."]}}